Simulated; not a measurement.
{"formula": "C4N5S3Cl3", "space_group": "P2_1/m", "property": "orbital make-up of the electronic states", "method": {"name": "r²SCAN+rVV10, with Löwdin's projections of the states", "program": "our DFT code", "known_error": "In our tests on 61 crystals, our DFT code and VASP agreed within 0.05 eV on a centre and 1 point on a share nine times in ten, but another choice of orbitals often changes a share by 10 to 60% of itself, and typically moves a centre by 0.1 eV, or by 0.3 for an early metal's d and 0.7 for a metal's p."}, "notes": ["Our DFT code projects the states on free atoms' orbitals, made orthogonal by Löwdin's method, and our own script averages over energy, so counts and shares are approximate.", "A shell's centre is the mean energy of the middle 80% of its filled states, over all its element's atoms, and its marks are the means around their 10% and 90% points. Its count includes its share of the bonds, so a formally empty shell has one too.", "Energies are from the valence-band top, and states are counted down to −12 eV. A shell may have gaps between its marks, so its centre is a mean and needn't be a level. Weight in a distant band can pull a mark far out, and the centre too.", "The shares of the highest filled and the lowest empty state are means over any states that are degenerate with them. Those within 0.3 eV can differ, since a flatter band nearby can outweigh that state.", "The rest of the states lies in shells that aren't named, such as most elements' outer s, or in no orbital, as between the atoms."], "caution": "Some of these results are doubtful; see the notes after them.", "values": {"filled_shells": {"C 2p": {"electrons_per_atom": 2.2, "centre_eV": -6.53, "lower_mark_eV": -10.7, "upper_mark_eV": -1.6}, "N 2p": {"electrons_per_atom": 3.5, "centre_eV": -4.12, "lower_mark_eV": -9.2, "upper_mark_eV": -1.3}, "S 3p": {"electrons_per_atom": 3.1, "centre_eV": -4.6, "lower_mark_eV": -8.1, "upper_mark_eV": -0.8}, "Cl 3p": {"electrons_per_atom": 5.1, "centre_eV": -3.1, "lower_mark_eV": -6.4, "upper_mark_eV": -1.6}}, "shares_within_0.3_eV_of_the_valence_band_top_percent": {"S 3p": 54, "Cl 3p": 17, "C 2p": 14, "N 2p": 13, "the rest": 1}, "shares_within_0.3_eV_of_the_conduction_band_bottom_percent": {"N 2p": 35, "S 3p": 33, "Cl 3p": 13, "C 2p": 13, "the rest": 6}, "shares_of_the_highest_filled_state_percent": {"S 3p": 55, "Cl 3p": 18, "C 2p": 15, "N 2p": 11, "the rest": 1}, "shares_of_the_lowest_empty_state_percent": {"N 2p": 39, "S 3p": 32, "C 2p": 17, "Cl 3p": 8, "the rest": 5}}, "structure": {"cell": {"a": 8.609, "b": 6.673, "c": 9.322, "beta": 111.35}, "sites": [["C", "2e", 0.0505, 0.25, 0.3736], ["C", "2e", 0.1313, 0.25, 0.6778], ["C", "2e", 0.254, 0.25, 0.6061], ["C", "2e", 0.927, 0.25, 0.4465], ["N", "2e", 0.1972, 0.25, 0.8312], ["N", "2e", 0.211, 0.25, 0.4518], ["N", "2e", 0.4109, 0.25, 0.7066], ["N", "2e", 0.9656, 0.25, 0.5954], ["N", "2e", 0.9854, 0.25, 0.2156], ["S", "2e", 0.0771, 0.25, 0.1031], ["S", "2e", 0.3975, 0.25, 0.8753], ["S", "2e", 0.7201, 0.25, 0.3167], ["Cl", "2e", 0.5961, 0.25, 0.4611], ["Cl", "4f", 0.2517, 0.0134, 0.1619]], "relaxed_in": "r²SCAN+rVV10", "starting_structure": "a measured one from the Crystallography Open Database"}, "ground_state": {"method": "r²SCAN+rVV10", "program": "our DFT code", "energy_above_hull_meV_per_atom": 252, "magnetic_order": "none"}, "notes_on_the_results": {"notes": ["What a shell has below the lowest energy that is counted, as in the 2s bands of N, O and F, is left out, so its count can be short. That limit may run through a band here, so the marks and centres of C 2p may depend on it.", "The remaining notes are on the crystal's structure and ground state.", "In our tests on crystals of molecules, so narrow a gap in r²SCAN+rVV10 was typically 25 to 40% narrower than HSE06's, which may itself be too narrow."]}, "run_times": {"this_property": ["Our DFT code, r²SCAN+rVV10 single point with density of states (30 atoms, 36 k-points, 441-point k-mesh for the density of states): 2.0 min on 16 vCPUs (Intel Xeon)."]}}